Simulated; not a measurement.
{"title": "Ligand exchange on a hydrogen-ended face, on 4H-SiC(0001), with one H on each top Si atom: SiH₃(NiPr₂) binds at Si–H and loses NiPr₂ as HNiPr₂", "sort": "ligand exchange on a hydrogen-ended face", "process": "Steps of this sort occur in a precursor's half-cycle of atomic layer deposition. These molecules and this surface are one of many combinations that were calculated for comparison, and need not be a working process.", "equation": "Si–H* + SiH₃(NiPr₂) → Si–SiH₃* + HNiPr₂", "notation": "A star marks what is bound to the surface. NiPr₂ is diisopropylamido.", "surface": "4H-SiC(0001), with one H on each top Si atom", "molecules": ["SiH₃(NiPr₂), (diisopropylamino)silane (DIPAS)", "HNiPr₂, diisopropylamine"], "series": [{"series": "on several surfaces: SiH₃(NiPr₂) binds at X–H and loses NiPr₂ as HNiPr₂", "what_changes": "the surface", "here": "4H-SiC(0001), with one H on each top Si atom"}], "method": {"slab": "The slab was cut from the bulk crystal, with 4 bilayers and an H-capped back. The lowest bilayer and its H are held. The cell has r²SCAN+rVV10's own lattice constants. It ends on a hexagonally stacked bilayer, which is one of this polytype's two sorts of terrace. For this record DFT relaxed all but the 36 held atoms of the slab's 120 (Si₄₈C₄₈H₂₄), in a periodic cell of 10.65 by 10.65 Å at 120° (0.98 nm²) that is 30 Å high. Any DFT that went into making the slab beforehand, as for its lattice constants, was done in our DFT code, another plane-wave PAW code.", "dft": "Plane-wave PAW DFT in VASP 6.6.1, with a cutoff of 500 eV, the Γ point alone, Gaussian smearing of 0.01 eV and a dipole correction. Each gas is one molecule in a box, at the same cutoff. The PAW datasets are VASP's C_GW_new, H_GW, N_GW_new and Si, whose projectors are applied in real space on slabs. Structures were converged on r²SCAN+rVV10's own forces, to 0.03 eV/Å unless a doubt says otherwise, by our optimiser, in which a learned potential only chooses the next point. Each energy is then a single point from a fresh start, with its total moment held at a whole number. Where a closed shell on a slab had orbitals that polarise easily, or a narrow gap, a start with opposed moments was tried too, and a triplet if that won, if the gap was narrow or, in r²SCAN+rVV10, if one atom had filled and empty levels close together. A molecule with a small gap was tried at other total moments. Other methods began from r²SCAN+rVV10's moments, and on a slab kept an open shell's total. The lowest state is given, and that search can miss a lower one. The values in HSE06-D3(BJ), rev-vdW-DF2 and RPBE are such single points on r²SCAN+rVV10's structures, and not those methods' own minima or saddles. RPBE has no dispersion term, so can put a state that dispersion binds, as it does a large adsorbed molecule, far too high. Short launches in RPBE start each run, seed its spins, and print the charges of r²SCAN+rVV10's orbitals, which they then hold still. Their energies and forces, of which VASP can warn, aren't used.", "search": "Paths were searched with the potential PET-MAD (PET-MAD-S 1.6, learned from r²SCAN without spin), with D3(BJ) added. From 1 choice of reacting atoms it relaxed 224 poses with the bonds half made, tried to climb from 34 of them to saddles, and drove the bonds from 20 other starts, and found 5 paths, repeats included. A second learned potential made 161 further searches for saddles and relaxed 200 poses of the adsorbed gas. 5 of the lowest paths were then tried in DFT. The record gives one that runs downhill from the gas if there is one, and otherwise the lowest, preferring those without side reactions. Each saddle has a negative curvature in DFT, and was followed down on both sides. A lower path, or another reaction altogether, may exist. Any barrier between the gas and the path's start wasn't searched for in DFT.", "clusters": "A value “on a cluster” is the slab's in HSE06-D3(BJ), plus the named method's less HSE06-D3(BJ)'s on C9H27NSi2, which is cut from each structure around the reacting atoms, with H on its 9 cut bonds. A gas is its own cluster. Those runs are PySCF's, all-electron and scalar-relativistic (X2C), with density fitting and no counterpoise correction. The functionals are in x2c-TZVPPall with added diffuse functions, and the VV10 and rVV10 terms are evaluated on densities that were converged without them. Whatever the cluster leaves out, such as most of a molecule's binding by dispersion, stays the hybrid's. As a test of the cut, the change from r²SCAN+rVV10 to HSE06-D3(BJ) in the barrier differs by 0.10 eV between cluster and slab, or 5% of that value. In six other cases, ωB97M-V's values on a cluster lay a mean 0.07 eV (6%) from its values on the whole slab in our DFT code, mostly binding more, and 0.19 eV (25%) for one adsorption.", "zero_point_terms": "They are harmonic, from the vibrations of 14 atoms at and around the reacting bonds, with all the others held. Each is for r²SCAN+rVV10's own states, and needn't suit a method whose value is between others. None is given for a value whose free molecule isn't wholly among those atoms. DFT's are from central differences of 0.03 Å, which soften the turning of an X–H, so that a free H₂'s or HF's reads up to about 200i cm⁻¹. "}, "known_errors": ["This sort of step hasn't been checked against measurements. Where 17 of our saddles' energies from the gas were set against experiments, mostly for small molecules on silicon and metals, r²SCAN+rVV10 was off by 0.38 eV on average (70% of their mean size), and too low in 16. On the same structures the error was 0.30 eV (55%) in rev-vdW-DF2, 0.28 eV (51%) in RPBE. These checks, and any counts of repeated searches, are from calculations in our DFT code, another code. On our DFT code's structures for 81 cases, VASP's barriers and energies differed from that code's by a mean 0.016 eV in r²SCAN+rVV10 (1.4% of their mean size), by 0.009 eV or less in HSE06-D3(BJ) and RPBE (under 1%), and by 0.031 eV in rev-vdW-DF2 (3%). In the 38 quickest of 64 cases that were repeated whole, r²SCAN+rVV10's values differed by a median 0.013 eV (1%). But three of those searches ended with another path or site, and had values up to fourfold, or 1.5 eV, apart.", "In 97 random steps of this kind, searched with one potential, a second search with twice the tries found a path more than 0.1 eV lower, or one with no barrier, in 16, where barriers averaged 0.9 eV. Three slower ones hadn't ended, and neither search can find a mechanism that wasn't among its routes.", "In our DFT code, a finer k-mesh moved barriers and reaction energies by under 0.01 eV on average (under 1%), and by 0.17 eV at most.", "Energies are electronic ones, extrapolated to no smearing, with no zero-point, thermal or entropy terms and no spin–orbit coupling. They hold for this slab and coverage, and the slab's size wasn't varied for this case."], "doubts": ["Some of these results are doubtful; see the notes after them."], "reacting_bonds": {"site_and_mechanism": "at a SiH bonded to three C, with that group's own hydrogen", "bonds_to_form": ["H119–N128", "Si121–Si95"], "bonds_to_break": ["Si95–H119"], "bonds_free_to_break_or_stay": ["Si121–N128"]}, "outcome": "Two saddles were found on the path.", "values": [{"quantity": "barrier", "definition": "The energy of saddle 2 less that of the adsorbed complex. It's the path's largest rise from a minimum to a later saddle. The path itself starts 0.05 eV above the latter, and no barrier between those two was calculated. In HSE06-D3(BJ) and ωB97M-V on a cluster, another of the path's saddles or minima gives a larger value, which is the one given.", "eV": {"r²SCAN+rVV10": 2.0, "HSE06-D3(BJ)": 1.89, "rev-vdW-DF2": 1.88, "RPBE": 2.4, "ωB97M-V on a cluster": 2.11}, "agreement": "The slab's 3 methods with dispersion span 0.12 eV, or 6% of r²SCAN+rVV10's value.", "zero_point_term_to_add_eV": {"r²SCAN+rVV10": 0.08}}, {"quantity": "saddle's energy from the gas", "definition": "The energy of saddle 2 less that of the reactants apart. It's negative where the saddle lies below the gas's level. In HSE06-D3(BJ) and ωB97M-V on a cluster, another of the path's saddles or minima gives a larger value, which is the one given.", "eV": {"r²SCAN+rVV10": 1.56, "HSE06-D3(BJ)": 1.33, "rev-vdW-DF2": 1.44, "RPBE": 2.65, "ωB97M-V on a cluster": 1.56}, "agreement": "The slab's 3 methods with dispersion agree on the sign, and span 0.23 eV, or 15% of r²SCAN+rVV10's value. RPBE, without dispersion, has the same sign as r²SCAN+rVV10."}, {"quantity": "reverse barrier", "definition": "The energy of saddle 2 less that of the path's end. It's the largest such rise on the way back from the path's end. In HSE06-D3(BJ) and ωB97M-V on a cluster, another of the path's saddles or minima gives a larger value, which is the one given.", "eV": {"r²SCAN+rVV10": 1.56, "HSE06-D3(BJ)": 1.65, "rev-vdW-DF2": 1.52, "RPBE": 1.97, "ωB97M-V on a cluster": 1.68}, "agreement": "The slab's 3 methods with dispersion span 0.13 eV, or 8% of r²SCAN+rVV10's value.", "zero_point_term_to_add_eV": {"r²SCAN+rVV10": 0.02}}, {"quantity": "largest rise", "definition": "Each method's own largest rise from one state to a later one, between the reactants and the products, among the states that it calculated. In r²SCAN+rVV10 it's from the adsorbed complex to saddle 2.", "eV": {"r²SCAN+rVV10": 2.0, "HSE06-D3(BJ)": 1.89, "rev-vdW-DF2": 1.88, "RPBE": 2.65, "ωB97M-V on a cluster": 2.11}, "agreement": "The slab's 3 methods with dispersion span 0.12 eV, or 6% of r²SCAN+rVV10's value.", "zero_point_term_to_add_eV": {"r²SCAN+rVV10": 0.08}}, {"quantity": "adsorption energy", "definition": "The energy of the adsorbed complex less that of the reactants apart. It's negative where the gas binds, before it reacts. Only places near the reacting sites were searched.", "eV": {"r²SCAN+rVV10": -0.44, "HSE06-D3(BJ)": -0.57, "rev-vdW-DF2": -0.44, "RPBE": 0.25, "ωB97M-V on a cluster": -0.55}, "agreement": "The slab's 3 methods with dispersion agree on the sign, and span 0.13 eV, or 30% of r²SCAN+rVV10's value. RPBE, without dispersion, has the opposite sign to r²SCAN+rVV10."}, {"quantity": "reaction energy", "definition": "The energy of the products apart less that of the reactants apart. It's negative where the step releases energy. The surface after was relaxed from this path's end, and may not be in its lowest form.", "eV": {"r²SCAN+rVV10": 0.32, "HSE06-D3(BJ)": 0.1, "rev-vdW-DF2": 0.26, "RPBE": 0.37, "ωB97M-V on a cluster": 0.3}, "agreement": "The slab's 3 methods with dispersion agree on the sign, and span 0.22 eV, or 69% of r²SCAN+rVV10's value. RPBE, without dispersion, has the same sign as r²SCAN+rVV10."}, {"quantity": "reaction energy before anything leaves", "definition": "The energy of the path's end less that of the reactants apart.", "eV": {"r²SCAN+rVV10": 0.0, "HSE06-D3(BJ)": -0.33, "rev-vdW-DF2": -0.08, "RPBE": 0.69, "ωB97M-V on a cluster": -0.12}, "agreement": "The slab's 3 methods with dispersion span 0.33 eV."}, {"quantity": "desorption energy of what leaves", "definition": "The energy of the products apart less that of the path's end. It includes the surface's relaxation afterwards, and no barrier to it was searched for.", "eV": {"r²SCAN+rVV10": 0.32, "HSE06-D3(BJ)": 0.43, "rev-vdW-DF2": 0.33, "RPBE": -0.32, "ωB97M-V on a cluster": 0.42}, "agreement": "The slab's 3 methods with dispersion agree on the sign, and span 0.11 eV, or 34% of r²SCAN+rVV10's value. RPBE, without dispersion, has the opposite sign to r²SCAN+rVV10."}], "rate_constants": {"about": "log₁₀ of rates in s⁻¹ over one saddle at one site, by harmonic transition-state theory. Each takes its method's energies, and r²SCAN+rVV10's quantum vibrations of the atoms that the zero-point terms cover, with those under 50 cm⁻¹ raised to that. The spread is that of the methods with dispersion. It isn't the whole error, since tunnelling, other paths, anharmonic motion and the other atoms' entropy are left out. None is given where a barrier is too low for the theory, or from a molecule that the method binds by under 3kT. They haven't been checked against measurements, and aren't rates of growth or etching.", "tables": [{"of": "From the adsorbed complex over saddle 2. The molecule can desorb instead, so this doesn't rank gases by how readily they react. In HSE06-D3(BJ) and ωB97M-V on a cluster another saddle or minimum gives a larger rise, so there the step is probably slower.", "rates": [{"celsius": 100, "log10_per_second": {"r²SCAN+rVV10": -16.0, "HSE06-D3(BJ)": -14.1, "rev-vdW-DF2": -14.4, "RPBE": null, "ωB97M-V on a cluster": -17.1}, "spread_in_decades": 3.0}, {"celsius": 200, "log10_per_second": {"r²SCAN+rVV10": -10.1, "HSE06-D3(BJ)": -8.6, "rev-vdW-DF2": -8.8, "RPBE": null, "ωB97M-V on a cluster": -11.0}, "spread_in_decades": 2.4}, {"celsius": 300, "log10_per_second": {"r²SCAN+rVV10": -6.2, "HSE06-D3(BJ)": -5.0, "rev-vdW-DF2": -5.2, "RPBE": null, "ωB97M-V on a cluster": -6.9}, "spread_in_decades": 1.9}, {"celsius": 400, "log10_per_second": {"r²SCAN+rVV10": -3.5, "HSE06-D3(BJ)": -2.5, "rev-vdW-DF2": -2.7, "RPBE": null, "ωB97M-V on a cluster": -4.1}, "spread_in_decades": 1.6}]}, {"of": "Backwards from the path's end over saddle 2. The molecule can desorb instead, so this doesn't rank gases by how readily they react. In HSE06-D3(BJ) and ωB97M-V on a cluster another saddle or minimum gives a larger rise, so there the step is probably slower.", "rates": [{"celsius": 100, "log10_per_second": {"r²SCAN+rVV10": -9.1, "HSE06-D3(BJ)": -9.8, "rev-vdW-DF2": -8.6, "RPBE": null, "ωB97M-V on a cluster": -10.3}, "spread_in_decades": 1.7}, {"celsius": 200, "log10_per_second": {"r²SCAN+rVV10": -4.6, "HSE06-D3(BJ)": -5.2, "rev-vdW-DF2": -4.2, "RPBE": null, "ωB97M-V on a cluster": -5.6}, "spread_in_decades": 1.4}, {"celsius": 300, "log10_per_second": {"r²SCAN+rVV10": -1.7, "HSE06-D3(BJ)": -2.2, "rev-vdW-DF2": -1.4, "RPBE": null, "ωB97M-V on a cluster": -2.5}, "spread_in_decades": 1.1}, {"celsius": 400, "log10_per_second": {"r²SCAN+rVV10": 0.3, "HSE06-D3(BJ)": -0.1, "rev-vdW-DF2": 0.6, "RPBE": null, "ωB97M-V on a cluster": -0.4}, "spread_in_decades": 1.0}]}]}, "notes": ["A separate search over sites and conformers found no product of this equation alone that lies more than 0.05 eV below this path's.", "HSE06-D3(BJ)'s exact exchange is on VASP's coarser grid (PRECFOCK = Fast). "], "states": {"about": "All of these are r²SCAN+rVV10's, unless a key names another method. An atom's number is its place in the cell, and a bonded neighbour is any atom within about 1.3 times the sum of the covalent radii, which at a saddle can be a mere contact. Energies count from the surface before the step, with any arriving gas far away. An imaginary wavenumber is from DFT's curvature along a direction that the optimiser's model gave, so its size is roughly a lower limit. Stiff vibrations are the harmonic ones above 1300 cm⁻¹, of the atoms around the reacting bonds alone. A slab's gap and edges are those of the whole thin slab at its k-points, surface states and underside included, so they aren't the material's own. Where a molecule has no bound empty level, its LUMO is a state of its box. The dipole is the whole cell's, and is positive where its positive end is on top. Bader's charges are from VASP's smooth valence density, in basins that critic2 found, and in tests lay up to 0.23 e from those of our DFT code (about 6% of Si's, and 10% of H's). ", "in_order": [{"state": "the surface before the step", "is": "a minimum", "lengths_Å": {"Si95–H119": 1.49}, "stiff_vibrations_per_cm": [2177], "bonded_neighbours_Å": {"Si95": "H119 1.49, C80 1.88, C83 1.88, C79 1.88", "H119": "Si95 1.49"}, "bader_charges_e": {"Si95": 2.73, "H119": -0.66}, "gap_eV": {"r²SCAN+rVV10": 2.84, "HSE06-D3(BJ)": 3.44}, "band_edges_from_the_vacuum_eV": {"r²SCAN+rVV10": {"highest_filled": -6.13, "lowest_empty": -3.29}, "HSE06-D3(BJ)": {"highest_filled": -6.52, "lowest_empty": -3.08}}, "dipole_e_Å": -1.04}, {"state": "the arriving gas", "is": "a molecule of SiC₆H₁₇N", "lengths_Å": {"Si121–N128": 1.72}, "stiff_vibrations_per_cm": [1367, 1401, 2144, 2209, 2221, 2992, 3025], "bonded_neighbours_Å": {"Si121": "H123 1.48, H124 1.48, H122 1.49, N128 1.72", "N128": "C126 1.47, C129 1.47, Si121 1.72"}, "bader_charges_e": {"Si121": 2.74, "N128": -1.56}, "homo_lumo_gap_eV": {"r²SCAN+rVV10": 4.94, "HSE06-D3(BJ)": 5.33}}, {"state": "the adsorbed complex", "is": "a minimum off the path, the lowest that was found with the gas whole, which may lie at another site", "energy_eV": -0.44, "lengths_Å": {"Si121–N128": 1.72, "H135–H109": 2.42, "H135–H119": 2.43}, "stiff_vibrations_per_cm": [1360, 1399, 2149, 2181, 2205, 2221, 2986, 3011], "bonded_neighbours_Å": {"H109": "Si85 1.49", "H119": "Si95 1.49", "Si121": "H124 1.48, H122 1.48, H123 1.49, N128 1.72", "N128": "C129 1.47, C126 1.47, Si121 1.72", "H135": "C126 1.10"}, "bader_charges_e": {"H109": -0.65, "H119": -0.65, "Si121": 2.74, "N128": -1.56, "H135": -0.06, "sum over the atoms from the gas": -0.02}, "gap_eV": {"r²SCAN+rVV10": 1.7, "HSE06-D3(BJ)": 2.58}, "dipole_e_Å": -1.25}, {"state": "the path's start", "is": "a minimum", "energy_eV": -0.39, "lengths_Å": {"H119–N128": 3.48, "Si121–Si95": 4.52, "Si95–H119": 1.49, "Si121–N128": 1.72}}, {"state": "saddle 1", "is": "a saddle", "energy_eV": 1.47, "lengths_Å": {"H119–N128": 1.3, "Si121–Si95": 4.01, "Si95–H119": 2.19, "Si121–N128": 1.81}, "angles_deg": {"Si95–H119–N128": 170, "Si121–N128–H119": 98, "H119–Si95–Si121": 29, "N128–Si121–Si95": 60}, "imaginary_wavenumber_per_cm": 1114, "bonded_neighbours_Å": {"Si95": "C83 1.95, C79 1.95, C80 1.96", "H119": "N128 1.30", "Si121": "H124 1.47, H123 1.47, H122 1.48, N128 1.81", "N128": "H119 1.30, C126 1.52, C129 1.52, Si121 1.81"}, "bader_charges_e": {"Si95": 1.66, "H119": 0.25, "Si121": 2.7, "N128": -1.36}, "gap_eV": {"r²SCAN+rVV10": 2.29, "HSE06-D3(BJ)": 2.82}, "dipole_e_Å": -0.02}, {"state": "intermediate 1", "is": "a minimum", "energy_eV": 1.39, "lengths_Å": {"H119–N128": 1.08, "Si121–Si95": 3.86, "Si95–H119": 2.63, "Si121–N128": 1.85}}, {"state": "saddle 2", "is": "a saddle", "energy_eV": 1.56, "lengths_Å": {"H119–N128": 1.03, "Si121–Si95": 2.72, "Si95–H119": 3.14, "Si121–N128": 1.99}, "angles_deg": {"Si95–H119–N128": 108, "Si121–N128–H119": 104, "H119–Si95–Si121": 49, "N128–Si121–Si95": 98}, "imaginary_wavenumber_per_cm": 217, "bonded_neighbours_Å": {"Si95": "C79 1.93, C83 1.94, C80 1.96, Si121 2.72", "H119": "N128 1.03", "Si121": "H123 1.48, H124 1.49, H122 1.52, N128 1.99, Si95 2.72", "N128": "H119 1.03, C126 1.52, C129 1.53, Si121 1.99"}, "bader_charges_e": {"Si95": 1.68, "H119": 0.45, "Si121": 2.39, "N128": -1.27}, "gap_eV": {"r²SCAN+rVV10": 1.94, "HSE06-D3(BJ)": 2.47}, "dipole_e_Å": -0.31}, {"state": "the path's end", "is": "a minimum", "energy_eV": 0.0, "lengths_Å": {"H119–N128": 1.02, "Si121–Si95": 2.39, "Si95–H119": 5.1, "Si121–N128": 3.95}, "bonded_neighbours_Å": {"Si95": "C83 1.90, C80 1.90, C79 1.90, Si121 2.39", "H119": "N128 1.02", "Si121": "H122 1.48, H123 1.48, H124 1.48, Si95 2.39", "N128": "H119 1.02, C126 1.47, C129 1.47"}, "bader_charges_e": {"Si95": 1.96, "H119": 0.39, "Si121": 1.99, "N128": -1.13}, "gap_eV": {"r²SCAN+rVV10": 1.94, "HSE06-D3(BJ)": 2.88}, "dipole_e_Å": -1.0}, {"state": "the surface after the step", "is": "a minimum", "lengths_Å": {"Si121–Si95": 2.39}, "stiff_vibrations_per_cm": [2221, 2232, 2233], "bonded_neighbours_Å": {"Si95": "C80 1.89, C83 1.89, C79 1.90, Si121 2.39", "Si121": "H122 1.48, H124 1.48, H123 1.48, Si95 2.39"}, "bader_charges_e": {"Si95": 2.01, "Si121": 1.94}, "gap_eV": {"r²SCAN+rVV10": 2.83, "HSE06-D3(BJ)": 3.44}, "band_edges_from_the_vacuum_eV": {"r²SCAN+rVV10": {"highest_filled": -6.13, "lowest_empty": -3.29}, "HSE06-D3(BJ)": {"highest_filled": -6.5, "lowest_empty": -3.06}}, "dipole_e_Å": -1.04}, {"state": "the leaving gas", "is": "a molecule of C₆H₁₅N", "lengths_Å": {"H119–N128": 1.02}, "stiff_vibrations_per_cm": [1334, 1341, 1487, 2907, 3009, 3444], "bonded_neighbours_Å": {"H119": "N128 1.02", "N128": "H119 1.02, C129 1.46, C126 1.47"}, "bader_charges_e": {"H119": 0.39, "N128": -1.14}, "homo_lumo_gap_eV": {"r²SCAN+rVV10": 5.01, "HSE06-D3(BJ)": 5.45}}]}, "structures": {"about": "Positions in Å of the reacting groups and the atoms that hold them, with the vacuum along +z. The slab is periodic in its plane, so two bonded atoms may be printed a cell apart. The minima and saddles are r²SCAN+rVV10's.", "the path's start": "C79 4.44 4.61 14.65; C80 4.44 7.69 14.66; C83 7.10 6.15 14.65; Si95 5.33 6.15 15.27; H119 5.32 6.13 16.76; Si121 5.57 6.91 19.72; H122 5.64 7.86 20.88; H123 4.19 7.01 19.18; H124 6.55 7.38 18.72; C125 7.50 3.43 19.44; C126 7.35 4.83 20.03; C127 8.05 4.94 21.38; N128 5.95 5.27 20.08; C129 5.01 4.40 20.80; C130 4.27 5.14 21.92; C131 4.02 3.74 19.85; H132 7.11 2.66 20.12; H133 6.98 3.35 18.49; H134 8.56 3.20 19.28; H135 7.86 5.52 19.34; H136 7.58 4.28 22.12; H137 8.00 5.96 21.76; H138 9.10 4.65 21.31; H139 5.60 3.61 21.28; H140 3.63 5.93 21.51; H141 4.98 5.61 22.62; H142 3.63 4.46 22.48; H143 4.55 3.16 19.08; H144 3.35 3.06 20.38; H145 3.42 4.49 19.34", "saddle 1": "C79 4.44 4.62 14.69; C80 4.44 7.68 14.69; C83 7.10 6.15 14.67; Si95 5.34 6.15 15.52; H119 5.52 6.04 17.70; Si121 5.57 7.94 19.09; H122 5.71 8.39 20.49; H123 4.22 8.25 18.59; H124 6.67 8.52 18.30; C125 7.37 4.20 19.11; C126 7.21 5.72 19.11; C127 7.90 6.32 20.33; N128 5.76 6.15 18.97; C129 4.79 5.36 19.82; C130 4.33 6.07 21.09; C131 3.61 4.93 18.98; H132 7.19 3.77 20.10; H133 6.72 3.72 18.38; H134 8.40 3.97 18.84; H135 7.68 6.12 18.21; H136 7.43 5.99 21.26; H137 7.93 7.41 20.31; H138 8.94 5.97 20.35; H139 5.33 4.46 20.13; H140 3.70 6.94 20.87; H141 5.16 6.40 21.73; H142 3.72 5.37 21.67; H143 3.94 4.32 18.15; H144 2.91 4.35 19.58; H145 3.08 5.80 18.57", "saddle 2": "C79 4.44 4.60 14.67; C80 4.45 7.68 14.74; C83 7.10 6.15 14.68; Si95 5.34 6.10 15.49; H119 5.80 4.25 17.99; Si121 5.12 6.59 18.16; H122 5.27 7.04 19.60; H123 3.65 6.47 18.08; H124 5.72 7.86 17.65; C125 7.95 3.62 19.20; C126 7.27 4.98 19.21; C127 7.50 5.68 20.55; N128 5.80 4.85 18.82; C129 4.97 4.11 19.87; C130 4.20 5.01 20.83; C131 4.04 3.13 19.18; H132 7.69 3.02 20.07; H133 7.70 3.05 18.30; H134 9.03 3.76 19.21; H135 7.70 5.60 18.42; H136 7.11 5.09 21.38; H137 7.05 6.67 20.58; H138 8.57 5.78 20.69; H139 5.70 3.54 20.46; H140 3.41 5.56 20.31; H141 4.83 5.72 21.35; H142 3.73 4.36 21.57; H143 4.58 2.37 18.62; H144 3.43 2.62 19.94; H145 3.36 3.65 18.50", "the path's end": "C79 4.44 4.61 14.67; C80 4.44 7.69 14.67; C83 7.10 6.15 14.67; Si95 5.33 6.15 15.34; H119 7.25 2.59 18.45; Si121 5.35 6.14 17.74; H122 6.73 6.09 18.25; H123 4.60 4.97 18.24; H124 4.69 7.37 18.25; C125 9.57 1.98 19.65; C126 8.80 3.29 19.53; C127 9.07 4.20 20.73; N128 7.36 3.13 19.30; C129 6.58 2.48 20.37; C130 5.80 3.52 21.17; C131 5.62 1.47 19.75; H132 9.27 1.41 20.54; H133 9.40 1.34 18.78; H134 10.65 2.16 19.73; H135 9.17 3.81 18.64; H136 8.77 3.72 21.66; H137 8.53 5.14 20.63; H138 10.14 4.42 20.80; H139 7.24 1.94 21.06; H140 5.07 4.02 20.53; H141 6.46 4.28 21.59; H142 5.26 3.05 22.00; H143 6.17 0.67 19.25; H144 4.98 1.02 20.51; H145 4.98 1.96 19.02"}, "notes_on_the_results": {"doubts": ["Another proposed path, which might be lower, came to nothing in DFT. The path has a hump, at which no saddle was found."]}, "run_times": ["search for the step's paths with the learned potential PET-MAD and D3(BJ) (145 atoms): 4,955 s on 16 vCPUs (Intel Xeon).", "first guesses at the step's saddles with the learned potential PET-MAD and D3(BJ) (145 atoms): 657 s on 16 vCPUs (AMD EPYC).", "searches for saddles and their ends with a learned potential, and not DFT, 3 runs (145 atoms): 28 to 319 s each on one shared H100.", "relaxations with a learned potential, and not DFT, 2 runs (123 to 145 atoms): 14 to 33 s each on one shared H100.", "checks of the proposed structures with the learned potential PET-MAD and D3(BJ), 2 runs (145 atoms): 86 to 202 s each on 8 vCPUs (AMD EPYC, Intel Xeon).", "search for the lowest product with the learned potential PET-MAD and D3(BJ) (145 atoms): 261 s on 16 vCPUs (AMD EPYC).", "single points of a molecule or a capped cluster in HSE06-D3(BJ), ωB97M-V, r²SCAN+rVV10, in a triple-zeta basis, in PySCF, 4 runs (14 to 25 atoms): 61 to 203 s each on 8 vCPUs (AMD EPYC, Intel Xeon).", "single points of a molecule or a capped cluster in HSE06-D3(BJ), ωB97M-V, r²SCAN+rVV10, in a triple-zeta basis, in PySCF, 4 runs (39 atoms): 286 to 395 s each on 16 vCPUs (AMD EPYC, Intel Xeon)."]}